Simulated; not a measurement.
{"formula": "ThIrSb", "space_group": "F-43m", "property": "refractive index and optical absorption", "method": {"name": "r²SCAN+rVV10 by independent particles, moved to HSE06's gap, without excitons, local fields, phonons or spin–orbit coupling", "program": "dft", "known_error": "In our tests on 54 crystals with direct gaps over 1.2 eV, it missed the refractive index measured below the gap by 3% on average, while Abbe numbers were about a quarter too high, and absorption near the edge was often only half the measured."}, "notes": ["The onsets share the error of HSE06's gap. In our tests on nine compounds of Pd, Pt or Ir without moments, none an oxide, fluoride or chloride, HSE06 missed the measured gap by 0.3 eV on average, either way.", "The remaining notes are on the crystal's structure and ground state.", "Without spin–orbit coupling, a narrow gap in r²SCAN+rVV10 of a compound of Sb, Te, Hg or Tl can be too wide as well as too narrow."], "caution": "Some of these results are doubtful; see the notes after them.", "values": {"refractive_index_at_long_wavelengths": 4.18, "electronic_permittivity": 17.5, "refractive_index_at_589_nm": 4.91, "abbe_number": null, "onset_of_direct_absorption_at_1_per_μm_eV": 1.22, "onset_above_band_gap_eV": 0.08, "onset_of_direct_absorption_at_10_per_μm_eV": 1.75, "direct_absorption_at_589_nm_per_μm": 37, "efficiency_of_an_ideal_solar_cell_0.5_μm_thick_by_direct_absorption_percent": 29.9}, "structure": {"cell": {"a": 6.713}, "sites": [["Th", "4a", 0, 0, 0], ["Ir", "4c", 0.25, 0.25, 0.25], ["Sb", "4b", 0.5, 0.5, 0.5]], "relaxed_in": "r²SCAN+rVV10", "starting_structure": "a calculated one from the Alexandria database"}, "ground_state": {"method": "r²SCAN+rVV10", "program": "dft", "energy_above_hull_meV_per_atom": 0, "magnetic_order": "none"}, "notes_on_the_results": {"notes": ["Every transition is moved up by 0.53 eV, which makes the least direct gap 1.15 eV, as in HSE06. That is also its band gap, to within 0.02 eV.", "The transition across r²SCAN+rVV10's least direct gap, at Γ, is allowed: its Kane energy 2|p|²/m is 7.50 eV, as a mean over polarisations. That is summed over the 3 transitions within about 0.03 eV of the lowest.", "Up to 8 eV, the mean ε₂, smoothed by 0.1 eV, has 5 peaks, of which the lowest in energy and the most prominent are 30 at 2.5 eV, 14 at 3.4 eV, 19 at 4.2 eV and 20 at 5.2 eV.", "Light of 589 nm lies above the direct gap, so the index there is the real part of a complex one, which we haven't tested and which can change fast with the wavelength. The index doesn't rise from 656 nm to 486, where it is 5.47 and 3.25, so it has no Abbe number.", "Sunlight (AM1.5G) offers 42.9 mA/cm² above the band gap of 1.14 eV, of which a film 500 nm thick on a mirror, with no reflection at its front, absorbs 38.5. With only the radiative loss of a perfect absorber with that gap, a film's efficiency would be 29.9%.", "Spin–orbit coupling, which is left out, narrows the least direct gap by 0.14 eV, and may move the onsets by as much."]}, "run_times": {"this_property": ["HSE06 single point with band energies (3 atoms, 6×6×6 k-mesh, bands at 2 k-points): 8 s on 16 vCPUs (AMD EPYC).", "r²SCAN+rVV10 single point with independent-particle optics (3 atoms, 432 k-points, 54 bands, k·p interpolation between the k-points): 14 s on 4 vCPUs (AMD EPYC).", "r²SCAN+rVV10 single point with independent-particle optics (3 atoms, 432 k-points, 1 k-point for the optics, 23 empty bands): 7 s on 4 vCPUs (AMD EPYC).", "Together these used 3.5 vCPU-minutes."]}}